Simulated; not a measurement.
{"fragment": "CH3CH2CH2CH3", "formula": "C4H10", "face": "TiN(100)", "about": "Part of a network of reactions for the thermal atomic layer deposition of TiN on itself. The slab was cut from the crystal at rev-vdW-DF2's lattice (a = 4.230 Å), and is 6.4 Å thick, with its lowest 50% of atoms held and N and Ti outermost. In rev-vdW-DF2 it had the lowest surface energy of 6 endings with the film's own formula, of 6 low-index faces that aren't polar, each in its smallest cell. In rev-vdW-DF2's tests of this slab with Cl, CO and an adatom, a finer k-mesh than the energies' moved an energy of adsorption by up to 0.03 eV (1.4%), a wider cell (where the site was the same) by 0.010 eV (0.5%), and more held layers by 0.12 eV (6.2%), where the percentages are of those energies' mean size. Its low work function can bring the program's warning of density in the vacuum, but 7.5 Å more vacuum moved the energies of NH₃, NH₂ and Br by under 0.001 eV (0.1% of their binding). Vibrations are taken on a rigid slab, so by the reduced mass the stretch of a bond to one of its N, other than H's, can be a quarter or more too low.", "method": "Plane-wave PAW DFT. rev-vdW-DF2 made the structures and vibrations, from starts that learned potentials proposed, and r²SCAN+rVV10, optB88-vdW and RPBE are single points on those structures. optB88-vdW is close kin to rev-vdW-DF2, so their agreement shows little, and RPBE has no dispersion, so it binds large fragments too weakly. A star marks what is adsorbed. Each fragment is alone in its cell on a clean face, where a film that grows is crowded and rough. Energies are electronic, with no zero-point energy unless they say so. The slab is Ti48N48, with its lowest 48 atoms held, in a cell of 1.07 nm² by 25 Å, with a dipole correction. Its k-mesh is 2×2 shifted for structures and 3×3 for energies, which are extrapolated from a Gaussian smearing of 0.2 eV. Each energy had a search for lower electronic states. rev-vdW-DF2's also tested for a magnet, and the other methods have spin only where it found one. Free molecules and solids were relaxed in rev-vdW-DF2 too, in cells and meshes of their own, and each method has one cutoff for them and the slab. Atoms count as bonded within 1.22 times the sum of their covalent radii plus 0.1 Å, and hollows of different stacking aren't told apart. Wavenumbers are with the slab held still, so by the reduced mass the stretch of a bond to one of its atoms is too low, by up to about half where that atom is much the lighter.", "search": "The learned potential PET-MAD relaxed 112 starts, which were made by docking it at random sites. It then tried 64 changes to the lowest. Another learned potential relaxed 144 more starts. DFT relaxed 5 of the proposed structures.", "known_errors": ["Against 9 binding energies of H, O and small molecules on Ru, Rh and Ir, derived from measurements, the mean absolute error was 0.33 eV (29% of the mean size) in rev-vdW-DF2, 0.49 (43%) in r²SCAN+rVV10, 0.33 (29%) in optB88-vdW and 0.29 (25%) in RPBE. In rev-vdW-DF2, all of them were too strong. RPBE's error is mostly that of NH₃ and two alkanes, which it binds too weakly or not at all. In rev-vdW-DF2, 7 differences between them of over 0.2 eV (0.61 on average) were 25% off, and 100% had the right sign. So rev-vdW-DF2 missed our pass mark (0.2 eV and 25%, with differences under 50% off and 85% right in sign). Trends between faces are barely tested. No measured case had a halogen, a precursor or a large ligand, or was on Mo or a compound.", "A random 75 early fragments were searched again, about three times as hard and from another seed. In rev-vdW-DF2 that found a state over 0.1 eV lower (3% of a mean formation energy) in 6 of them, by at most 0.8 eV. The larger ones among them had had about 50 to 65 starts on PET-MAD, where later ones have 112."], "adsorption_energy_eV": {"reaction": "CH3CH2CH2CH3(g) → CH3CH2CH2CH3*", "rev-vdW-DF2": -0.43, "r²SCAN+rVV10": -0.53, "optB88-vdW": -0.55, "RPBE": 0.3, "range": "0.85 eV, 188% of their mean size (0.12 eV without RPBE)", "signs": "differ, but only by RPBE's"}, "formation_energy_eV": {"reaction": "4 CH4(g) → CH3CH2CH2CH3* + 3 H2(g)", "rev-vdW-DF2": 1.53, "r²SCAN+rVV10": 1.68, "optB88-vdW": 1.4, "RPBE": 2.69, "range": "1.29 eV, 71% of their mean size (0.28 eV without RPBE)", "signs": "agree"}, "desorption": {"about": "Whole, by detailed balance with an ideal gas, assuming that every collision sticks with no barrier, on 15 sites a nm². It may react sooner. The adsorbate's atoms vibrate harmonically on a rigid slab, with imaginary modes and those under 50 cm⁻¹ raised to that, which understates the entropy of what is loosely bound.", "°C": [200, 300, 400], "rev-vdW-DF2_zero_point_change_on_adsorbing_eV": 0.0, "free_energy_of_adsorption_at_10_Pa_eV": {"rev-vdW-DF2": [0.71, 0.93, 1.15], "r²SCAN+rVV10": [0.6, 0.83, 1.05], "optB88-vdW": [0.58, 0.8, 1.03]}, "log10_rate_constant_per_s": {"rev-vdW-DF2": [11.5, 12.2, 12.6], "r²SCAN+rVV10": [10.4, 11.3, 11.8], "optB88-vdW": [10.2, 11.1, 11.6], "range": [1.3, 1.1, 1.0]}, "unbound_at_this_structure_or_too_weakly_bound_for_a_rate_in": ["RPBE"]}, "in_rev-vdW-DF2": {"bonded": "no bond to the slab", "bonds_to_the_slab_Å": "none, and the nearest contact is 2.59 Å", "own_bonds_Å": {"C1–C5": 1.52, "C5–C8": 1.53, "C8–C11": 1.52}, "bader_charge_e": -0.06, "bader_charges_e": {"C1": 0.02, "C5": 0.06, "C8": 0.06, "C11": 0.02}, "work_function_eV": {"clean": 3.17, "with_it": 2.92}, "largest_move_of_a_slab_atom_Å": 0.02, "wavenumbers_cm-1": "17 42 47 51 68 145 163 244 254 283 420 691 771 825 918 949 1000 1046 1134 1151 1233 1265 1278 1335 1352 1353 1410 1422 1428 1430 1455 1456 2880 2884 2888 2889 2930 2944 2967 2972 3005 3007", "poses_and_their_eV_above_it_on_the_structures_mesh": [["no bond to the slab", 0.0], ["no bond to the slab", 0.02]], "structure_Å": "C1 0.00 0.00 3.26; H2 -0.30 0.64 2.40; H3 -0.49 -0.98 3.14; H4 -0.42 0.48 4.15; C5 1.52 -0.12 3.35; H6 1.89 -0.69 2.47; H7 1.80 -0.71 4.24; C8 2.22 1.24 3.37; H9 1.93 1.79 4.28; H10 1.86 1.84 2.52; C11 3.74 1.12 3.29; H12 4.15 0.60 4.17; H13 4.05 0.52 2.41; H14 4.23 2.11 3.22"}, "run_times": ["a search for a fragment's poses with the learned potential PET-MAD (110 atoms): 594 s on 16 vCPUs (Intel Xeon).", "relaxations with a learned potential, and not DFT (110 atoms): 30 s on one shared H100.", "rev-vdW-DF2 relaxation of a slab, 6 runs (96 to 110 atoms): 72 to 220 s each on 16 vCPUs (AMD EPYC, Intel Xeon).", "rev-vdW-DF2 single point on a slab, with a search for lower electronic states, 3 runs (96 to 110 atoms): 53 to 411 s each on 16 vCPUs (AMD EPYC, Intel Xeon).", "r²SCAN+rVV10 single point on a slab, with a search for lower electronic states, 2 runs (96 to 110 atoms): 141 to 387 s each on 16 vCPUs (AMD EPYC, Intel Xeon).", "optB88-vdW single point on a slab, with a search for lower electronic states, 2 runs (96 to 110 atoms): 53 to 62 s each on 16 vCPUs (AMD EPYC, Intel Xeon).", "RPBE single point on a slab, with a search for lower electronic states, 2 runs (96 to 110 atoms): 46 to 125 s each on 16 vCPUs (AMD EPYC, Intel Xeon).", "rev-vdW-DF2 force constants of an adsorbate by finite differences in the DFT code, 3 runs (110 atoms): 445 to 1,017 s each on 16 vCPUs (AMD EPYC, Intel Xeon)."]}